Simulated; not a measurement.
{"material": "amorphous Sn₃₆In₃₄Hf₃₀ oxide", "family": "amorphous oxide semiconductors", "design": {"base": "Sn", "second": "In", "second_percent": 34, "third": "Hf", "third_percent": 30, "fourth": null, "fourth_percent": 0}, "nominal_atomic_percent": {"Hf": 10.6, "In": 12.01, "O": 64.66, "Sn": 12.72}, "method": "One cell of this glass, which learned potentials quenched from the melt and DFT then relaxed. One cell's values scatter about the glass's. Springs kept the hot anions from pairing. So fast a quench leaves more disorder than a real glass has, and the composition may really crystallise or unmix. VASP then calculated the cells in r²SCAN+rVV10 at one k-point, without spin. A cell counts as relaxed if no force is over 0.15 eV/Å. A learned potential proposes how the ions follow a strain or a field, and directions in which it slides are pinned. That can leave one cell's modulus a fifth too high. The moduli are Voigt's averages, an upper bound. Neighbours are counted within 1.32 times the cation's usual distance to its three nearest anions, and their means are over the cations. The mean bond length averages each kind of bond's median. The formation energy is from the elements' crystals and molecules, whose runs had their own cutoff and k-meshes, with no correction. The electrons' responses are plain r²SCAN's. ε∞ is from our DFT code, by perturbation theory on a 3×3×3 mesh, with the cells as VASP had relaxed them. The ions' part of κ is VASP's, with Born charges from a finite field at one k-point. The spectrum is VASP's, of independent electrons on a 3×3×3 mesh, with the empty bands raised by HSE06's shift. Tauc's line is fitted where α is 30,000 to 200,000 per cm, and no gap is given where it ends well below the cells' lowest transitions. The index is at 633 nm, from our DFT code's ε∞, with that spectrum's dispersion.", "check_against_measurements": {"summary": "Against measurements on dense films and bulk glasses of oxides and oxynitrides, this method's mean error, and its root-mean-square error in a change, were: density 1% low and 5% (45 cases); Young's modulus 18% low and 21% (29 cases); index 1% high and 3% (34 cases); dielectric constant κ 3% low and 37% (76 cases); Tauc gap 13% low and 23% (31 cases, and 1 with no value). Over amorphous materials of all sorts, they were 1% high and 2% for 50 bond lengths, and 1% high and 13% for 53 coordination numbers. No formation energy or thermal conductivity was compared. Those cases had ε∞ from VASP's finite field at one k-point, so the index and κ with our DFT code's ε∞ haven't been compared with measurements.", "properties": {"density": {"bar": "met", "least_change_taken_as_resolved": "12%"}, "Young's modulus": {"bar": "missed, with an error in a change of 21% (23% among films), against a bar of 11% and 64% for predicting no change", "least_change_taken_as_resolved": "26%"}, "refractive index": {"bar": "missed, with an error in a change of 4.1% among films, against a bar of 3.5% and 19% for predicting no change", "least_change_taken_as_resolved": "7%"}, "dielectric constant κ": {"bar": "missed, with an error in a change of 37% (45% among films), against a bar of 15% and 90% for predicting no change", "least_change_taken_as_resolved": "57%"}, "mean bond length": {"bar": "missed, with an error in a change of 2.7% among films, against a bar of 2% and 22% for predicting no change", "least_change_taken_as_resolved": "4%"}, "mean coordination number": {"bar": "missed, with an error in a change of 13% (15% among films), against a bar of 10% and 69% for predicting no change", "least_change_taken_as_resolved": "17%"}}}, "atoms_in_the_cell": {"Hf": 10, "In": 12, "O": 64, "Sn": 13}, "density_g_per_cm3": 7.597, "youngs_modulus_gpa": 145.634, "mean_coordination": 6.2, "mean_bond_length_angstrom": 2.116, "formation_energy_ev_per_atom": -2.382, "static_dielectric_constant": 16.098, "refractive_index": 2.117, "bulk_modulus_gpa": 139.723, "shear_modulus_gpa": 54.903, "electronic_dielectric_constant": 4.315, "hse06_gap_between_levels_at_gamma_ev": 3.2, "failures": [], "structure_from_the_learned_potential": {"cubic_cell_side_angstrom": 10.754, "positions_angstrom": {"Hf": [[4.996, 8.519, 2.419], [8.701, 9.587, 6.818], [5.242, 2.581, 0.785], [0.268, 9.697, 9.951], [5.52, 0.778, 3.857], [7.836, 0.362, 1.199], [5.521, 5.558, 0.051], [10.671, 7.895, 4.755], [7.793, 3.329, 2.744], [10.18, 4.208, 8.835]], "In": [[2.945, 5.469, 2.82], [7.896, 9.242, 3.838], [5.512, 7.385, 7.69], [2.641, 0.211, 1.51], [10.64, 4.569, 3.819], [8.485, 1.239, 8.877], [0.022, 0.28, 3.665], [5.674, 10.112, 9.96], [3.191, 7.877, 10.507], [3.098, 4.669, 7.548], [10.691, 2.012, 0.48], [8.271, 7.672, 9.847]], "O": [[6.33, 5.84, 8.912], [0.38, 4.035, 10.707], [9.331, 2.887, 4.171], [1.767, 8.236, 5.696], [6.889, 2.132, 7.312], [3.687, 1.518, 0.193], [6.569, 1.248, 10.523], [7.373, 6.47, 0.514], [1.169, 1.387, 4.963], [4.234, 9.668, 0.884], [0.941, 6.465, 3.369], [7.425, 9.366, 0.107], [9.885, 9.803, 5.151], [9.81, 9.826, 8.413], [9.242, 4.836, 2.225], [2.105, 3.32, 6.298], [3.798, 1.533, 2.981], [4.591, 0.586, 8.585], [7.555, 4.696, 6.498], [8.288, 3.4, 9.172], [1.869, 6.378, 0.9], [10.126, 8.072, 0.095], [1.676, 9.075, 0.811], [6.447, 1.789, 2.277], [10.046, 3.578, 6.821], [3.715, 7.258, 3.536], [4.77, 9.193, 6.731], [6.706, 2.741, 4.596], [8.799, 2.27, 1.36], [6.372, 10.15, 2.528], [3.742, 4.259, 1.127], [10.319, 7.808, 6.938], [6.678, 7.688, 3.078], [7.679, 7.907, 7.802], [5.015, 4.166, 6.948], [8.923, 10.719, 2.826], [1.839, 0.612, 7.581], [6.924, 10.635, 5.304], [9.18, 5.942, 8.676], [8.382, 7.93, 5.412], [0.969, 1.25, 2.113], [1.435, 0.566, 10.349], [1.714, 3.798, 3.335], [0.827, 9.095, 3.284], [10.541, 2.135, 8.897], [9.411, 7.72, 2.871], [1.751, 8.552, 9.022], [5.514, 6.763, 5.668], [4.97, 8.249, 9.458], [7.249, 5.118, 3.816], [4.603, 6.94, 1.168], [4.121, 4.248, 4.229], [9.49, 0.299, 10.654], [6.37, 4.244, 1.434], [10.069, 5.908, 5.289], [3.621, 5.821, 9.599], [3.317, 6.738, 7.013], [4.438, 1.342, 5.543], [4.362, 9.676, 4.007], [9.305, 1.062, 6.701], [7.154, 10.441, 8.075], [5.343, 3.621, 9.836], [1.142, 5.476, 8.313], [2.544, 3.289, 9.076]], "Sn": [[3.791, 8.128, 5.329], [0.55, 1.902, 6.849], [2.845, 2.563, 4.545], [7.981, 6.371, 2.403], [5.792, 4.807, 5.161], [5.598, 0.342, 6.877], [2.268, 4.688, 10.552], [0.516, 7.722, 1.792], [2.828, 1.324, 9.114], [6.548, 3.929, 8.276], [1.432, 7.346, 7.527], [8.328, 2.697, 5.903], [8.743, 6.399, 6.742]]}}, "structure_relaxed_by_dft": {"cubic_cell_side_angstrom": 10.779, "positions_angstrom": {"Hf": [[5.01, 8.532, 2.421], [8.728, 9.618, 6.839], [5.251, 2.581, 0.799], [0.258, 9.72, 9.978], [5.541, 0.773, 3.862], [7.853, 0.35, 1.197], [5.534, 5.569, 0.06], [10.705, 7.914, 4.764], [7.808, 3.33, 2.75], [10.221, 4.23, 8.837]], "In": [[2.959, 5.486, 2.824], [7.913, 9.256, 3.851], [5.532, 7.41, 7.714], [2.642, 0.205, 1.514], [10.665, 4.579, 3.836], [8.506, 1.249, 8.906], [0.005, 0.3, 3.678], [5.68, 10.134, 9.974], [3.19, 7.89, 10.535], [3.116, 4.684, 7.568], [10.713, 2.025, 0.482], [8.278, 7.673, 9.878]], "O": [[6.348, 5.861, 8.945], [0.385, 4.046, 10.716], [9.356, 2.89, 4.182], [1.776, 8.246, 5.698], [6.906, 2.15, 7.329], [3.699, 1.51, 0.195], [6.578, 1.245, 10.552], [7.374, 6.479, 0.531], [1.177, 1.397, 4.973], [4.239, 9.679, 0.889], [0.946, 6.484, 3.377], [7.438, 9.382, 0.102], [9.909, 9.826, 5.163], [9.836, 9.86, 8.431], [9.26, 4.838, 2.237], [2.128, 3.325, 6.319], [3.813, 1.539, 2.988], [4.591, 0.594, 8.597], [7.579, 4.713, 6.516], [8.321, 3.416, 9.181], [1.857, 6.391, 0.893], [10.142, 8.087, 0.093], [1.666, 9.096, 0.809], [6.467, 1.784, 2.281], [10.077, 3.586, 6.826], [3.724, 7.279, 3.55], [4.792, 9.221, 6.746], [6.731, 2.74, 4.605], [8.816, 2.268, 1.36], [6.384, 10.165, 2.529], [3.749, 4.261, 1.126], [10.347, 7.828, 6.947], [6.695, 7.701, 3.085], [7.701, 7.931, 7.822], [5.038, 4.181, 6.973], [8.93, 10.739, 2.835], [1.843, 0.619, 7.604], [6.929, 10.671, 5.312], [9.203, 5.953, 8.687], [8.409, 7.957, 5.426], [0.964, 1.247, 2.113], [1.437, 0.559, 10.369], [1.726, 3.816, 3.354], [0.809, 9.126, 3.284], [10.568, 2.152, 8.915], [9.432, 7.726, 2.876], [1.747, 8.565, 9.043], [5.529, 6.778, 5.687], [4.969, 8.267, 9.483], [7.266, 5.125, 3.83], [4.596, 6.942, 1.185], [4.137, 4.264, 4.24], [9.514, 0.297, 10.682], [6.377, 4.246, 1.451], [10.091, 5.928, 5.302], [3.636, 5.833, 9.627], [3.325, 6.759, 7.034], [4.454, 1.35, 5.548], [4.381, 9.687, 4.017], [9.325, 1.063, 6.703], [7.17, 10.473, 8.091], [5.369, 3.631, 9.871], [1.146, 5.494, 8.317], [2.559, 3.303, 9.1]], "Sn": [[3.811, 8.149, 5.346], [0.558, 1.907, 6.86], [2.859, 2.574, 4.554], [7.999, 6.377, 2.419], [5.808, 4.823, 5.18], [5.61, 0.355, 6.893], [2.274, 4.703, 10.576], [0.511, 7.743, 1.797], [2.829, 1.334, 9.141], [6.572, 3.946, 8.304], [1.437, 7.368, 7.538], [8.351, 2.709, 5.92], [8.762, 6.424, 6.756]]}}, "run_times": ["r²SCAN response to a field in our DFT code, 4 runs (99 to 102 atoms): 33 to 34 s each on one H100."]}